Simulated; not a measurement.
{"formula": "Ag3GeSe2S2", "space_group": "C2", "property": "lattice thermal conductivity", "of": {"temperature_K": 300}, "method": {"name": "the phonons' Boltzmann equation with three-phonon, four-phonon and isotope scattering but none by electrons, and wave-like tunnelling between branches, on forces from r²SCAN", "program": "The DFT code, phono3py 4.13 and FourPhonon 1.3, with our own scripts for the force constants", "known_error": "In our test on six metals, against the lattice's part in published calculations that have the electrons' scattering, three came within 15% and three were about 2 to 4 times too high, and four carbides and nitrides that we checked for their high values were 4 to 9 times too high."}, "notes": ["Se and S are ordered here on sites with like surroundings, over which a real sample may mix them at random. The conductivity is the ordered model's. Scattering by disorder is left out, so the disordered alloy's may be several times lower, above all where it mixes unlike masses.", "The conductivity is a mean over directions, for the perfect lattice as it is at 0 K, whether or not that survives to this temperature.", "The force constants were fitted to the forces in 178 randomly displaced supercells, without the long-range forces of Born charges, which need a gap.", "In r²SCAN the crystal has no gap, or one of under 0.1 eV. Heat that electrons carry, which is most of a good metal's, is left out, and so is their scattering of phonons. In our test, InAs, InSb and black phosphorus, whose calculated gaps are under 0.1 eV, came within 13% of their measured conductivities. Cu, TiC and θ-TaN came within 15% of the lattice's part in published calculations that have that scattering, but W was 4 times as high. Al was about 2 to 3.5 times as high as published even without it. TiN, HfN, TaC and NbC, which were checked for their high values, were 4 to 9 times as high as published lattice parts.", "The strongest bonds set the cubic forces' share, which says little of a loosely held atom.", "The carriers' medians are weighted by the heat that each mode carries, and that of the free path needn't be the product of the other two. These medians follow whichever modes still carry the heat, so more scattering can raise them.", "Branches are counted from the lowest at each wavevector.", "The phonons' mesh has 1,210 wavevectors, and a listed mode's share of the heat is that of all its equivalent wavevectors together. The modes nearest Γ also stand for the longer waves that the mesh misses, so their shares, and those of the lowest frequencies, depend on the mesh. The four-phonon rates are sampled at random, so the lifetime and share of a mode that is scattered mostly that way can be far off.", "Tunnelling between branches is in the conductivity, and is left out of the shares of the heat and of the medians.", "An element's sites are numbered in the order in which the structure lists them.", "The heat capacity and the diffusivity too are the vibrations' alone.", "The supercells' electrons are smeared by 0.2 eV, which weakens any anomaly that comes from the Fermi surface.", "Wavevectors q are in the reciprocal axes of the conventional cell."], "caution": "Some of these results are doubtful; see the notes after them.", "structure": {"cell": {"a": 12.798, "b": 5.774, "c": 5.809, "beta": 116.85}, "sites": [["Ag", "2a", 0, 0, 0], ["Ag", "4c", 0.2494, 0.0049, 0.7186], ["Ge", "2b", 0, 0.5158, 0.5], ["Se", "4c", 0.1225, 0.2771, 0.8528], ["S", "4c", 0.1118, 0.7356, 0.3826]], "relaxed_in": "r²SCAN", "starting_structure": "a calculated one from the Open Quantum Materials Database"}, "values": {"conductivity_W_per_m_K": 0.71, "conductivity_by_axis_W_per_m_K": {"a": 0.77, "b": 0.65, "c": 0.72}, "isotopically_pure_conductivity_W_per_m_K": 0.71, "conductivity_in_100_nm_grains_W_per_m_K": 0.54, "conductivity_by_axis_within_one_100_nm_grain_W_per_m_K": {"a": 0.59, "b": 0.51, "c": 0.53}, "frequency_below_which_heat_is_carried_in_100_nm_grains_cm-1": {"50%": 25, "90%": 65}, "percent_of_heat_by_the_lowest_three_branches_in_100_nm_grains": 65, "lattice_thermal_diffusivity_mm2_per_s": 0.43, "isochoric_heat_capacity_MJ_per_m3_K": 1.63, "heat_carriers": {"median_free_path_nm": 26, "median_speed_km_per_s": 1.4, "median_lifetime_ps": 19, "percent_of_heat_capacity_that_carries_half_the_heat": 0.4}, "frequency_below_which_heat_is_carried_cm-1": {"50%": 21, "90%": 58}, "percent_of_heat_by_frequency_cm-1": {"0 to 10": 15, "10 to 20": 31, "20 to 30": 25, "30 to 40": 6, "40 to 50": 9, "50 to 60": 5, "60 to 70": 3, "70 to 80": 2, "over 80": 4}, "percent_of_heat_by_branch": {"1": 31, "2": 27, "3": 16, "4": 3, "5": 7, "6": 3, "7 to 24": 12}, "modes_that_carry_the_most_heat": [{"branch": 3, "at": "q = (1/5, 0, 0)", "equivalent_wavevectors": 2, "frequency_cm-1": 21, "speed_km_per_s": 3.4, "lifetime_ps": 31, "percent_of_heat": 3.9}, {"branch": 1, "at": "q = (0, 0, 1/11)", "equivalent_wavevectors": 2, "frequency_cm-1": 8, "speed_km_per_s": 1.6, "lifetime_ps": 120, "percent_of_heat": 3.4}, {"branch": 2, "at": "q = (0, 1/11, 0)", "equivalent_wavevectors": 2, "frequency_cm-1": 11, "speed_km_per_s": 1.8, "lifetime_ps": 74, "percent_of_heat": 2.6}, {"branch": 3, "at": "q = (1/5, 0, −1/11)", "equivalent_wavevectors": 2, "frequency_cm-1": 23, "speed_km_per_s": 3.5, "lifetime_ps": 19, "percent_of_heat": 2.5}, {"branch": 3, "at": "q = (0, 0, 1/11)", "equivalent_wavevectors": 2, "frequency_cm-1": 21, "speed_km_per_s": 3.3, "lifetime_ps": 20, "percent_of_heat": 2.4}, {"branch": 3, "at": "q = (0, 1/11, 0)", "equivalent_wavevectors": 2, "frequency_cm-1": 18, "speed_km_per_s": 3.4, "lifetime_ps": 19, "percent_of_heat": 2.3}, {"branch": 1, "at": "q = (1/5, 0, −1/11)", "equivalent_wavevectors": 2, "frequency_cm-1": 8, "speed_km_per_s": 1.5, "lifetime_ps": 87, "percent_of_heat": 2.2}, {"branch": 1, "at": "q = (0, 1/11, 1/11)", "equivalent_wavevectors": 4, "frequency_cm-1": 9, "speed_km_per_s": 1.3, "lifetime_ps": 69, "percent_of_heat": 2.2}], "heat_capacity_weighted_anharmonic_linewidth_percent_of_frequency": 5.7, "cubic_forces_at_classical_thermal_displacements_percent_of_harmonic": 26, "four_phonon_percent_of_heat_carrying_phonons_scattering": 28, "tunnelling_percent_of_conductivity": 15}, "ground_state": {"method": "r²SCAN", "program": "dft", "energy_above_hull_meV_per_atom": 41, "magnetic_order": "none"}, "notes_on_the_results": {"notes": ["Its phonons live so long that scattering by electrons, which is left out, may well dominate. So the conductivity may be several times too high, and fall too fast with temperature.", "The conductivity would be 38% higher without four-phonon scattering, and unchanged in the relaxation-time approximation.", "Our own correction for the longest sound waves, which phono3py's mesh samples poorly, gives 15% of the conductivity.", "The grains' walls are taken to scatter every phonon. The conductivity in grains includes 0.11 W/(m K) of tunnelling, which was calculated again with the walls' scattering added to the modes' widths. The values by axis within one grain include tunnelling.", "Tunnelling isn't calculated again for the mean values without four-phonon scattering and with one isotope of each element, but is held at 0.11 W/(m K).", "By the fitted force constants, the lowest optical mode at Γ is 32 cm⁻¹, with 77% of its kinetic energy on Ag (39% on Ag2 and 38% on Ag1) and 15% on Se; and the lowest mode of the waves that double the cell, at q = (1, 0, 1/2), is 21 cm⁻¹, with 74% of its kinetic energy on Ag (49% on Ag2 and 26% on Ag1) and 19% on Se. Under 40 cm⁻¹ the fit can be off by tens of cm⁻¹, and can hide a weak instability. A mode can be low because its atoms are heavy, so these shares needn't show which atom is held most loosely.", "At 300 K its phonons are strongly damped. Heat then also shifts their frequencies, which is left out, and can change the value by a third or more.", "A separate calculation of its harmonic spectrum, by frozen waves, found no imaginary mode at its own wavevectors."]}, "run_times": {"this_property": ["Drawing of randomly displaced supercells: 1 s on 4 vCPUs (Intel Xeon).", "r²SCAN single point, 182 runs: from 11 s (24 atoms, 32 k-points) to 54 s (40 atoms, 60 k-points) on 16 vCPUs, summing to 67 min.", "phono3py and FourPhonon, phonon Boltzmann transport with three-phonon scattering and randomly sampled four-phonon processes, after a fit of force constants to given forces (8 atoms, 1,210 three-phonon q-points): 4.7 min on 16 vCPUs (AMD EPYC).", "Together these used 19 vCPU-hours."]}}